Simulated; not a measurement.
{"formula": "Sr3(PO4)2", "space_group": "R-3m", "property": "the elastic constants, and the bulk, shear and Young's moduli, in a hybrid", "method": {"name": "small strains in a hybrid, starting from the crystal as relaxed in PBE0", "program": "dft", "run_in": "PBE0", "as_run": ["The DFT code strained the relaxed crystal in PBE0. Its stresses are corrected for a coarse k-mesh by runs of r²SCAN."], "in_general": "The crystal is strained slightly along each independent direction, in the hybrid that relaxed it and its own magnetic order. Each cell's atoms are relaxed on a coarse k-mesh, and r²SCAN's change of stress on a fine one corrects for that, except in a magnetic or correlated insulator, or where a strain nearly closes r²SCAN's gap. The moduli are Hill's means at 0 K. The DFT code relaxes the crystal and each strained cell's atoms, and gives the stresses. Our own scripts combine them and fit the constants."}, "notes": ["The DFT code strained the relaxed crystal in PBE0. Its stresses are corrected for a coarse k-mesh by runs of r²SCAN."], "structure": {"cell": {"a": 5.405, "c": 19.806}, "sites": [["Sr", "3a", 0, 0, 0], ["Sr", "6c", 0, 0, 0.2069], ["P", "6c", 0, 0, 0.4065], ["O", "6c", 0, 0, 0.3294], ["O", "18h", 0.1553, 0.8447, 0.5671]], "relaxed_in": "PBE0", "starting_structure": "a measured one from the Crystallography Open Database"}, "values": {"bulk_modulus_in_GPa": 90, "shear_modulus_in_GPa": 44, "Young's_modulus_in_GPa": 113}, "notes_on_the_results": {"notes": ["Elastic constants in GPa (atoms relaxed under strains of about 1%, x along a and y in the plane of a and b): C₁₁ = 148, C₁₂ = 64.7, C₁₃ = 50.6, C₃₃ = 186, C₄₄ = 41.5, C₁₄ = −11.8.", "A polycrystal, by Hill's mean: bulk modulus 90.2 GPa, shear modulus 43.7 GPa, Young's modulus 113 GPa, Poisson's ratio 0.29.", "Held at PBE0's lattice and not its own, and with its atoms relaxed, r²SCAN gives a bulk modulus of 94.3 GPa and a shear modulus of 48.2 GPa."]}, "run_times": {"this_calculation": ["r²SCAN relaxation in a fixed cell for the elastic constants (13 atoms, 128 k-points, 5 steps): 13 s on 4 vCPUs (AMD EPYC).", "r²SCAN relaxation in a fixed cell for the elastic constants, 4 runs (13 atoms, 128 k-points, 5 steps): 7 to 12 s each on 16 vCPUs, summing to 40 s.", "PBE0 relaxation in a fixed cell for the elastic constants, 4 runs (13 atoms, 25 k-points): from 13 s to 17 s (both of those: 4 steps) on 16 vCPUs, summing to 58 s.", "r²SCAN single point for the elastic constants, 8 runs (13 atoms): from 5 s (25 k-points) to 8 s (128 k-points) on 4 vCPUs (AMD EPYC), summing to 51 s.", "Together these used 30 vCPU-minutes."]}}